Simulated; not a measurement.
{"formula": "CsNiAsO4", "space_group": "R-3", "property": "effective masses", "method": {"name": "r²SCAN+U without spin–orbit coupling or phonons, as the bare bands' conductivity masses, averaged over each edge's carriers at 300 K", "program": "The DFT code and BoltzTraP2 26.3.1"}, "notes": ["A carrier's mass is the harmonic mean over directions.", "The distance to the next band is the least at one k-point, among the states within 0.1 eV of the edge.", "The masses are averaged over magnetic domains.", "The moments are held in their order, which a real crystal may have lost at 300 K. Another order, even of nearly the same energy, can halve or double a heavy mass.", "Values are capped at 50 mₑ. A heavier mass is only rough, and the interpolation's noise can make it far too light.", "These masses can depend strongly on the U, and with the same U two codes differed by a quarter in one of our tests. Real carriers in such a crystal may hop as small polarons, which are left out.", "The remaining notes are on the crystal's structure and ground state.", "In our tests on oxides of divalent Mn or Ni, the gap in r²SCAN with a U was mostly too narrow, by up to 1.8 eV.", "r²SCAN+U can choose the wrong magnetic order, or give one to a crystal that really has none."], "caution": "Some of these results are doubtful; see the notes after them.", "values": {"electron_mass_mₑ": 0.44, "electron_masses_by_direction_mₑ": {"in the ab plane": 0.41, "along c": 0.52}, "electron_density_of_states_mass_mₑ": 0.43, "effective_density_of_conduction_states_at_300_K_per_cm3": 7.2e+18, "distance_to_the_next_conduction_band_of_its_spin_eV": 0.52, "hole_mass_mₑ": 15, "hole_masses_by_direction_mₑ": {"in the ab plane": 10, "along c": "over 50"}, "hole_density_of_states_mass_mₑ": 14, "effective_density_of_valence_states_at_300_K_per_cm3": 1.4e+21, "distance_to_the_next_valence_band_of_its_spin_eV": 0.0}, "structure": {"cell": {"a": 5.058, "c": 31.317}, "sites": [["Cs", "6c", 0, 0, 0.2105], ["Ni", "6c", 0, 0, 0.3343], ["As", "6c", 0, 0, 0.0545], ["O", "6c", 0, 0, 0.108], ["O", "18f", 0.0087, 0.3461, 0.6291]], "relaxed_in": "r²SCAN+U (U = 2.4 eV on Ni)", "starting_structure": "a calculated one from the Open Quantum Materials Database"}, "ground_state": {"method": "r²SCAN+U", "program": "dft", "energy_above_hull_meV_per_atom": 0, "magnetic_order": "antiferromagnetic"}, "notes_on_the_results": {"notes": ["Holes: 10.1 mₑ in the ab plane and 210 along c, with a harmonic mean of 14.8. Their density-of-states mass, with all bands and valleys, is 14.3 mₑ. At the edge's own wavevector, the next band of its spin lies 0.14 eV lower. Among the states within 0.1 eV of the edge, that vertical distance falls to zero.", "HSE06 puts a band edge in another valley, so the masses may differ from these.", "The magnetic cell is twice as large as the crystal's primitive cell. That folds the bands, so the next band can be the same one, brought from another wavevector."], "on_the_method": {"known_error": "We have no test on magnets or on bands as narrow as its holes', whose masses depend strongly on the functional and the U, and whose real carriers often hop as small polarons."}}, "run_times": {"this_property": ["r²SCAN+U single point with band energies, 6 runs (28 atoms, 128 k-points, spin-polarised): from 51 s (bands at 1 k-point) to 5.4 min (bands at 303 k-points) on 16 vCPUs (Intel Xeon), summing to 20 min.", "BoltzTraP2, band interpolation and Boltzmann transport (28 atoms, 16 bands, 550 irreducible k-points): 9 s on 4 vCPUs (AMD EPYC).", "Together these used 5.3 vCPU-hours."]}}